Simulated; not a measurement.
{"formula": "HoMoO4F", "space_group": "P2_1/c", "property": "electric field gradients and quadrupole couplings", "method": {"name": "r²SCAN", "program": "our DFT code", "known_error": "In our tests on 74 crystals, 83 quadrupole couplings of various elements lay typically 10% from the measured ones, and within 25% four times in five, though small ones can be far off."}, "notes": ["The gradients are for atoms at rest. Vzz is the tensor's principal value of largest size. A coupling is the size of eQVzz/h, for the isotope's tabulated quadrupole moment Q (Stone, IAEA, INDC(NDS)-0833, 2021). A site's number counts its element's sites in the structure's order.", "Any hyperfine field from the 4f moments of Ho is left out.", "The remaining notes are on the crystal's structure and ground state.", "Ho is calculated as trivalent, with its 4f electrons held in the core, so their moment and levels are left out. Its PAW file is pslibrary's, regenerated with an added f projector that was set by agreement with VASP.", "The gap in r²SCAN is usually too narrow, but the 4f levels that are left out, above all Pr's and Tb's, can really lie inside a wide gap, and make the real one narrower still."], "caution": "Some of these results are doubtful; see the notes after them.", "values": {"sites": {"Ho": {"Vzz_1e21_V_per_m2": null}, "Mo": {"Vzz_1e21_V_per_m2": 5.7, "asymmetry": 0.76, "isotope": "95Mo", "quadrupole_coupling_size_MHz": 3.03, "highest_NQR_line_MHz": 0.835}, "O1": {"Vzz_1e21_V_per_m2": 3.44, "asymmetry": 0.56, "Vzz_axis": "towards a neighbouring Mo", "isotope": "17O", "quadrupole_coupling_size_MHz": 2.13, "highest_NQR_line_MHz": 0.607}, "O2": {"Vzz_1e21_V_per_m2": -2.25, "asymmetry": 0.46, "Vzz_axis": "at 73° to its shortest bond (to Mo)", "isotope": "17O", "quadrupole_coupling_size_MHz": 1.39, "highest_NQR_line_MHz": 0.402}, "O3": {"Vzz_1e21_V_per_m2": 2.68, "asymmetry": 0.99, "isotope": "17O", "quadrupole_coupling_size_MHz": 1.66, "highest_NQR_line_MHz": 0.44}, "O4": {"Vzz_1e21_V_per_m2": 3.48, "asymmetry": 0.05, "Vzz_axis": "towards a neighbouring Mo", "isotope": "17O", "quadrupole_coupling_size_MHz": 2.16, "highest_NQR_line_MHz": 0.647}, "F": {"Vzz_1e21_V_per_m2": -2.78, "asymmetry": 0.73}}}, "structure": {"cell": {"a": 5.178, "b": 12.224, "c": 6.613, "beta": 113.17}, "sites": [["Ho", "4e", 0.1387, 0.0509, 0.3005], ["Mo", "4e", 0.4222, 0.1435, 0.8709], ["O", "4e", 0.1914, 0.0652, 0.9622], ["O", "4e", 0.2613, 0.6536, 0.4051], ["O", "4e", 0.3081, 0.2226, 0.2942], ["O", "4e", 0.4968, 0.0691, 0.6633], ["F", "4e", 0.0436, 0.5985, 0.9623]], "relaxed_in": "r²SCAN", "starting_structure": "a calculated one from the Materials Project"}, "ground_state": {"method": "r²SCAN", "program": "our DFT code", "energy_above_hull_meV_per_atom": 0, "magnetic_order_without_4f_moments": "none"}, "notes_on_the_results": {"notes": ["In 10²¹ V/m², Vzz comes out as +9.39 (asymmetry 0.47) at Ho. That isn't given as a value, since the 4f electrons are frozen as a round shell, which leaves out their own gradient.", "By Löwdin's projections, O1's p orbital along the axis of Vzz holds 1.55 electrons, and the two across it 1.67 each on average; O3's p orbital along the axis of Vzz holds 1.52 electrons, and the two across it 1.63 each on average; O4's p orbital along the axis of Vzz holds 1.54 electrons, and the two across it 1.67 each on average. These counts move charge from anions to cations, so they compare only between sites with like neighbours, and to about 0.03 electron. In our tests an imbalance of under 0.2 electron followed the gradient poorly.", "Where the asymmetry is near 1, Vzz's sign and axis say little."]}, "run_times": {"this_property": ["Our DFT code, r²SCAN single point with electric field gradients (28 atoms, 96 k-points): 15 s on 16 vCPUs (AMD EPYC).", "Our DFT code, r²SCAN single point (28 atoms, 96 k-points): 19 s on 16 vCPUs (AMD EPYC).", "Together these used 9.1 vCPU-minutes."]}}